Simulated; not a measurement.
{"formula": "Ag2Al2SnS6", "space_group": "C2/m", "property": "band gap", "method": {"name": "HSE06, without phonons or spin–orbit coupling, but for the values that name the coupling", "program": "dft", "known_error": "In our tests on 80 compounds of Cu or Ag, HSE06 missed the measured gap by 0.35 eV on average, and was usually too narrow."}, "notes": ["HSE06's band edges were sought on its k-mesh, at points where the ground state's bands lie at or near their edges, and where its own levels pointed to a narrower gap. So a place that symmetry doesn't fix is usually taken from those bands, and is only rough.", "The change that spin–orbit coupling makes to the gap is from HSE06 made self-consistent with it.", "Coordinates of k are in the reciprocal axes of the conventional cell."], "structure": {"cell": {"a": 6.224, "b": 10.714, "c": 7.359, "beta": 98.78}, "sites": [["Ag", "4g", 0, 0.1765, 0], ["Al", "4h", 0, 0.3422, 0.5], ["Sn", "2c", 0, 0, 0.5], ["S", "4i", 0.3753, 0, 0.6885], ["S", "8j", 0.1399, 0.1767, 0.3166]], "relaxed_in": "r²SCAN", "starting_structure": "a calculated one from the Alexandria database"}, "values": {"band_gap_eV": 2.43, "gap_type": "indirect", "valence_top_at": "near k = (0.29, 0, 0.18)", "conduction_bottom_at": "zone-boundary point k = (0, 1, 0.5)", "least_direct_gap_eV": 2.73, "least_direct_gap_at": "near k = (0.58, 0, 0.07)", "band_gap_with_spin_orbit_eV": 2.43, "least_direct_gap_with_spin_orbit_eV": 2.73}, "ground_state": {"method": "r²SCAN", "program": "dft", "energy_above_hull_meV_per_atom": 69, "band_gap_eV": 1.9, "band_gap_with_spin_orbit_eV": 1.9, "magnetic_order": "none"}, "run_times": {"this_property": ["HSE06 single point with band energies, 2 runs (11 atoms): 16 s (18 k-points, bands at 3 k-points) and 21 s (45 k-points, bands at 9 k-points) on 16 vCPUs (AMD EPYC).", "HSE06+SOC single point with band energies (11 atoms, 18 k-points, bands at 3 k-points): 96 s on 16 vCPUs (AMD EPYC).", "Together these used 35 vCPU-minutes."]}}